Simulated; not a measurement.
{"formula": "NbOIBr2", "space_group": "C2", "property": "refractive index and optical absorption", "method": {"name": "r²SCAN+rVV10 by independent particles, moved to HSE06's gap, without excitons, local fields, phonons or spin–orbit coupling", "program": "dft", "known_error": "In our tests on 54 crystals with direct gaps over 1.2 eV, it missed the refractive index measured below the gap by 3% on average, while Abbe numbers were about a quarter too high, and absorption near the edge was often only half the measured."}, "notes": ["Local fields would lower the index and the absorption most for light polarised perpendicular to its chains. If p, d or f levels of I form a band edge, spin–orbit coupling mixes them, which can brighten a weak or forbidden transition, though not one that parity forbids, and can shrink the spread between polarisations.", "The onsets share the error of HSE06's gap. We have no test on such crystals, and in our tests on other compounds of early transition metals HSE06 was usually wider than the measured gap, mostly an edge of absorption, by 0.4 to 1.0 eV.", "Coordinates of k are in the reciprocal axes of the conventional cell.", "The remaining notes are on the crystal's structure and ground state.", "The gap of a halide in r²SCAN+rVV10 is typically 25 to 35% too narrow, by our tests."], "caution": "Some of these results are doubtful; see the notes after them.", "structure": {"cell": {"a": 13.586, "b": 3.889, "c": 11.761, "beta": 117.07}, "sites": [["Nb", "4c", 0.1156, 0, 0.1886], ["O", "4c", 0.1063, 0.5385, 0.1769], ["I", "4c", 0.0987, 0.044, 0.4045], ["Br", "4c", 0.1045, 0.0531, 0.9526], ["Br", "4c", 0.1837, 0.5468, 0.7273]], "relaxed_in": "r²SCAN+rVV10", "starting_structure": "a calculated one from the Open Quantum Materials Database"}, "values": {"refractive_index_at_long_wavelengths": 2.47, "electronic_permittivity": 6.1, "refractive_index_at_589_nm": 2.95, "refractive_index_at_589_nm_by_polarisation": {"along b": 2.72, "nearly perpendicular to the bc plane": 2.72, "at 8° from c": 3.36}, "birefringence_at_long_wavelengths": 0.33, "birefringence_at_589_nm": 0.645, "abbe_number": null, "onset_of_direct_absorption_at_1_per_μm_eV": 2.07, "onset_above_band_gap_eV": 0.1, "onset_of_direct_absorption_at_10_per_μm_eV": 2.52, "direct_absorption_at_589_nm_per_μm": 1.5, "efficiency_of_an_ideal_solar_cell_0.5_μm_thick_by_direct_absorption_percent": 19.9}, "ground_state": {"method": "r²SCAN+rVV10", "program": "dft", "energy_above_hull_meV_per_atom": 0, "magnetic_order": "none"}, "notes_on_the_results": {"notes": ["Every transition is moved up by 0.55 eV, which makes the least direct gap 1.98 eV, as in HSE06. That is also its band gap, to within 0.02 eV.", "The transition across r²SCAN+rVV10's least direct gap, at the zone-boundary point k = (1, 0, 0), is forbidden or nearly so: its Kane energy 2|p|²/m is under 0.01 eV. No transition at that point up to 3.0 eV higher has a mean Kane energy of 1 eV.", "Some polarisation reaches 1 per μm at 2.04 eV, and at 2.46 eV all of them do, a spread of 0.43 eV. The first polarisation lies at 8° from c and the last nearly perpendicular to the bc plane, 87° apart.", "Up to 9 eV, the mean ε₂, smoothed by 0.1 eV, has peaks of 7.5 at 2.8 eV, 7.3 at 3.3 eV and 5.8 at 5.8 eV.", "Light of 589 nm lies above the direct gap, so the index there is the real part of a complex one, which we haven't tested and which can change fast with the wavelength. The mean index rises by 0.7967 from 656 to 486 nm, for an Abbe number of 2.4, which doesn't count, since the crystal absorbs at or near those wavelengths.", "Sunlight (AM1.5G) offers 15.4 mA/cm² above the band gap of 1.96 eV, of which a film 500 nm thick on a mirror, with no reflection at its front, absorbs 13.0. With only the radiative loss of a perfect absorber with that gap, a film's efficiency would be 19.9%.", "Spin–orbit coupling, which is left out, narrows the least direct gap by 0.11 eV, and may move the onsets by as much."]}, "run_times": {"this_property": ["HSE06 single point with band energies (10 atoms, 54 k-points, bands at 4 k-points): 14 s on 16 vCPUs (AMD EPYC).", "r²SCAN+rVV10 single point with independent-particle optics (10 atoms, 80 k-points, 20-point k-mesh for the optics, 110 bands, k·p interpolation between the k-points): 2.2 min on 4 vCPUs (Intel Xeon).", "r²SCAN+rVV10 single point with independent-particle optics (10 atoms, 80 k-points, 1 k-point for the optics, 26 empty bands): 78 s on 4 vCPUs (Intel Xeon).", "Together these used 18 vCPU-minutes."]}}